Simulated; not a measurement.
{"formula": "CoNi2", "space_group": "C2/m", "property": "orbital make-up of the electronic states", "method": {"name": "r²SCAN, with Löwdin's projections of the states", "program": "our DFT code", "known_error": "In our tests on 61 crystals, our DFT code and VASP agreed within 0.05 eV on a centre and 1 point on a share nine times in ten, but another choice of orbitals often changes a share by 10 to 60% of itself, and typically moves a centre by 0.1 eV, or by 0.3 for an early metal's d and 0.7 for a metal's p."}, "notes": ["Our DFT code projects the states on free atoms' orbitals, made orthogonal by Löwdin's method, and our own script averages over energy, so counts and shares are approximate.", "A shell's centre is the mean energy of the middle 80% of its filled states, over all its element's atoms, and its marks are the means around their 10% and 90% points. Its count includes its share of the bonds, so a formally empty shell has one too.", "Energies are from the Fermi level, and states are counted down to −12 eV. A shell may have gaps between its marks, so its centre is a mean and needn't be a level. Weight in a distant band can pull a mark far out, and the centre too.", "Densities of states are of both spins, and are converged to about 5%, except beside narrow peaks and in dips. Those at the Fermi level are averaged over about 0.1 eV, so beside a steep edge they take in its tail.", "The rest of the states lies in shells that aren't named, such as most elements' outer s, or in no orbital, as between the atoms. Most metals' empty p shells aren't projected on, so their neighbours' counts and shares take in part of that weight.", "The remaining notes are on the crystal's structure and ground state.", "r²SCAN puts the magnetic metals Cr, Fe and Co too low in energy beside many of their compounds, so one that has been made can seem unstable, most of all where that element is among its competing phases.", "r²SCAN can give a metal moments that are too large, or that the real one lacks, and can choose the wrong order."], "structure": {"cell": {"a": 9.201, "b": 2.422, "c": 6.778, "beta": 121.79}, "sites": [["Co", "4i", 0.13, 0, 0.1684], ["Ni", "4i", 0.1338, 0, 0.5169], ["Ni", "4i", 0.3859, 0, 0.1615]], "relaxed_in": "r²SCAN", "starting_structure": "a calculated one from the Alexandria database"}, "values": {"filled_shells": {"Co 3d": {"electrons_per_atom": 7.7, "centre_eV": -3.07, "lower_mark_eV": -5.1, "upper_mark_eV": -0.9}, "Ni 3d": {"electrons_per_atom": 8.8, "centre_eV": -2.29, "lower_mark_eV": -4.3, "upper_mark_eV": -0.8}}, "states_at_the_fermi_level_per_eV_per_atom": 1.19, "mean_states_per_eV_per_atom_in_ranges_from_the_fermi_level": {"−1.5 to 0 eV": 1.64, "−0.3 to 0 eV": 1.24, "0 to 0.3 eV": 0.91, "0 to 1.5 eV": 0.89}, "shares_at_the_fermi_level_percent": {"Ni 3d": 66, "Co 3d": 26, "the rest": 9}, "states_at_the_fermi_level_per_eV_per_atom_of_its_element": {"Co 3d": 0.92, "Ni 3d": 1.17}}, "ground_state": {"method": "r²SCAN", "program": "our DFT code", "energy_above_hull_meV_per_atom": 88, "magnetic_order": "ferromagnetic"}, "notes_on_the_results": {"notes": ["Within 1.5 eV of the Fermi level the density of states, per eV and atom and averaged over about 0.1 eV, is highest (3.20) at −1.30 eV. It stays above half of that from −2.33 to −0.98 eV, which reaches beyond those 1.5 eV. Within 1.5 eV of the Fermi level it is lowest (0.37) at the upper end of that range.", "The remaining notes are on the crystal's structure and ground state.", "Another structure of this formula, one from Alexandria in space group Immm, lies 83 meV per atom below the crystal."]}, "run_times": {"this_property": ["Our DFT code, r²SCAN single point with density of states (6 atoms, 15×15×15 k-mesh, 29×29×29 k-mesh for the density of states, spin-polarised): 9.0 min on 16 vCPUs (Intel Xeon)."]}}